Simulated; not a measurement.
{"formula": "Pb2TmSbO6", "space_group": "C2/m", "property": "elastic stiffness", "method": {"name": "r²SCAN, from the stresses under strains of about 1% with the atoms relaxed, at 0 K", "program": "our DFT code", "known_error": "In our tests of r²SCAN on semiconductors and insulators without moments, the bulk modulus was typically 6% from the measured one (167 crystals), and the shear modulus 4%, mostly too high (57)."}, "notes": ["The constants are the independent ones, in Voigt's notation, with x along a and y in the plane of a and b.", "The first three moduli are a polycrystal's, as Hill's means of Reuss's and Voigt's bounds, and they give the sound speeds and the Debye temperature. The hydrostatic bulk modulus is a single crystal's, in the limit of zero pressure. The minimum conductivity is Cahill's estimate of what vibrations alone would carry in the same solid fully disordered, at high temperature, and isn't the crystal's.", "An elastically stable crystal can still have unstable vibrations.", "With 4f held in the core, any softening from those electrons' order or their response to a strain is left out. In our tests on 19 such crystals of trivalent lanthanides, eight of them elements, the bulk modulus was typically 4% from the measured one.", "The values leave out spin–orbit coupling.", "The remaining notes are on the crystal's structure and ground state.", "A real form can lie above another if it is made at high pressure or temperature. DFT can also misrank two forms, as r²SCAN puts rutile above anatase, and hcp Co above bcc.", "Tm is calculated as trivalent, with its 4f electrons held in the core, so their moment and levels are left out. Its PAW file is pslibrary's, regenerated with an added f projector that was set by agreement with VASP.", "Tm's empty 4f level may really lie below the conduction band, and narrow the gap.", "The gap in r²SCAN is usually too narrow, unless a real 4f level lies inside it.", "With spin–orbit coupling a gap in r²SCAN is usually too narrow, so it needn't be nearer the real one than the gap without.", "The ground state's values with spin–orbit coupling are our DFT code's without it, plus the changes that VASP finds in r²SCAN, since our DFT code can't add it with our PAW files that hold 4f electrons in the core."], "caution": "The crystal's structure or ground state is in some doubt; see the notes after the results.", "values": {"bulk_modulus_GPa": 151, "shear_modulus_GPa": 57.3, "young_modulus_GPa": 153, "poisson_ratio": 0.33, "elastically_stable": true, "elastic_constants_GPa": {"C11": 262, "C12": 95.7, "C13": 119, "C22": 245, "C23": 104, "C33": 219, "C44": 46.8, "C55": 77.3, "C66": 53.4, "C15": 11.5, "C25": -21.2, "C35": 0.5, "C46": -23.6}, "density_g_per_cm3": 9.48, "hydrostatic_bulk_modulus_GPa": 151, "bulk_modulus_bounds_GPa": [151, 152], "shear_modulus_bounds_GPa": [52.0, 62.6], "universal_anisotropy_index": 1.0, "bulk_over_shear_modulus": 2.64, "young_moduli_along_x_y_z_GPa": [186, 180, 147], "linear_compressibilities_along_x_y_z_per_TPa": [1.82, 2.36, 2.45], "longitudinal_sound_speed_km_per_s": 4.9, "transverse_sound_speed_km_per_s": 2.46, "mean_sound_speed_km_per_s": 2.76, "debye_temperature_K": 340, "minimum_lattice_thermal_conductivity_W_per_m_K": 0.94}, "structure": {"cell": {"a": 10.004, "b": 5.821, "c": 5.889, "beta": 125.11}, "sites": [["Pb", "4i", 0.2466, 0, 0.7281], ["Tm", "2a", 0, 0, 0], ["Sb", "2d", 0, 0.5, 0.5], ["O", "4i", 0.264, 0, 0.1956], ["O", "8j", 0.0431, 0.2593, 0.3083]], "relaxed_in": "r²SCAN", "starting_structure": "a calculated one from the Materials Project"}, "ground_state": {"method": "r²SCAN", "program": "our DFT code", "energy_above_hull_meV_per_atom": 24, "magnetic_order_without_4f_moments": "none"}, "notes_on_the_results": {"notes": ["The remaining notes are on the crystal's structure and ground state.", "Another structure of this formula, one from the Materials Project in space group C2/c, lies 7 meV per atom below the crystal.", "The ground state's band edges weren't searched for again with spin–orbit coupling, so its gap with that may be too wide."]}, "run_times": {"this_property": ["Our DFT code, r²SCAN relaxation in a fixed cell for the elastic constants, 9 runs (10 atoms, 5×5×5 k-mesh): from 5 s (4 steps) to 18 s (5 steps) on 16 vCPUs, summing to 1.7 min."]}}